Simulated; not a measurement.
{"formula": "W4Al11", "space_group": "P-1", "property": "optical response and colour of a metal", "method": {"name": "r²SCAN", "program": "dft", "known_error": "In our tests on 21 metals, its reflectance near 633 nm missed the measured one by 4 percentage points in the median, but by 19 to 28 in copper, TiN and AuAl₂, and in an earlier test by 38 in VN."}, "notes": ["The spectrum is that of independent particles, without local fields or spin–orbit coupling. The free electrons' damping isn't calculated, but taken as 0.1 eV. The transitions between bands are smeared by 0.1 eV, and their lifetimes, which would smooth peaks and dips, are left out.", "A reflectance is a flat surface's at normal incidence, and the colour is that of its mirror reflection in daylight. They and ε are means over polarisations. The film is free-standing and has that mean ε, and the sunlight is AM1.5G. The sphere is far smaller than the wavelength, and a value for a range is a mean over photon energy.", "The lowest plasmon is taken as the first energy at which ε₁ rises through zero with an ε₂ under 2, or under 5 if that zero is sharp. The strongest peak of energy loss can lie far higher. Over 8 eV ε₁ often grazes zero, so the plasmon can be many eV wide, and another zero could have counted. Its energy hasn't been tested against measurement."], "structure": {"cell": {"a": 5.134, "b": 5.292, "c": 9.154, "alpha": 74.23, "beta": 88.44, "gamma": 80.58}, "sites": [["W", "2i", 0.3225, 0.8751, 0.586], ["W", "2i", 0.347, 0.6025, 0.1272], ["Al", "1a", 0, 0, 0], ["Al", "2i", 0.0796, 0.8527, 0.3157], ["Al", "2i", 0.1348, 0.56, 0.871], ["Al", "2i", 0.1481, 0.3183, 0.3755], ["Al", "2i", 0.4086, 0.349, 0.6311], ["Al", "2i", 0.4987, 0.0833, 0.1347]], "relaxed_in": "r²SCAN", "starting_structure": "a guess, made by putting other elements into another crystal's structure, and relaxing or resizing it with learned potentials"}, "values": {"unscreened_plasma_energy_of_free_electrons_eV": 2.63, "least_unscreened_plasma_energy_over_polarisations_eV": 1.87, "polarisation_of_plasmon_and_onset": "in the direction in which the crystal conducts best", "lowest_plasmon_eV": 18.98, "interband_onset_eV": null, "reflectance_percent": {"450 nm": 47, "550 nm": 47, "633 nm": 47, "650 nm": 47}, "permittivity_at_633_nm": {"ε1": 13, "ε2": 19}, "interband_ε2": {"0.5 eV": 25, "0.75 eV": 17, "1 eV": 16, "1.25 eV": 16, "1.5 eV": 19, "2 eV": 19, "3 eV": 18, "5 eV": 18}, "colour_CIELAB": {"L*": 74, "a*": 0, "b*": 0, "C*": 0}, "sunlight_absorbed_by_an_opaque_piece_percent": 52, "daylight_through_a_10_nm_film_percent": 23, "width_of_hyperbolic_range_eV": 0.0, "absorption_of_a_small_sphere_in_water_um2_per_um3": {"400 to 700 nm": 8.8, "700 to 1350 nm": 3.8}, "mean_interband_ε2_from_800_to_2500_nm": 18}, "ground_state": {"method": "r²SCAN", "program": "dft", "energy_above_hull_meV_per_atom": 64, "magnetic_order": "none"}, "notes_on_the_results": {"notes": ["The free electrons' plasma energy is 2.63 eV (3.1 at 5° from b, 2.8 at 12° from a and 1.9 at 23° from c). The plasmon is given for light polarised in the direction in which the crystal conducts best. That polarisation's ε₁ first rises through zero at 0.70 eV, but with an ε₂ of 20 that is too damped to count as a plasmon. The lowest zero that is sharp, or has little loss, is the plasmon at 18.98 eV.", "For light polarised in the direction in which the crystal conducts best, the ε₂ of the transitions between bands is already over 1 at 0.3 eV, the lowest energy that is looked at, so no onset is given. A clear window, in which it stays under 1 just above the plasmon, is looked for only where the plasmon lies under 5 eV.", "At 633 nm, depending on the polarisation, the reflectance runs from 42 to 52%, a contrast of 10 points.", "The absorption of a small sphere of it in water has no strong, clear peak between 0.5 and 5 eV, but rises to 29 μm² per μm³ by 5 eV. The sphere's plasmon needs ε₁ near −3.5 and a small ε₂.", "From 4.40 eV to 5.07 eV, ε₁ is negative for one polarisation and positive for another, and that is the widest of several such stretches. But to count as hyperbolic it has to be larger in size than ε₂ in both, and no such range is 0.05 eV wide. Within that stretch it comes nearest at 5.00 eV, where ε is −0.89 + 19i at 23° from a and 0.97 + 19i at 46° from c."]}, "run_times": {"this_property": ["r²SCAN single point with independent-particle optics (15 atoms, 256 k-points, 138 bands, k·p interpolation between the k-points): 67 s on 16 vCPUs (AMD EPYC)."]}}